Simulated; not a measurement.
{"formula": "Ba3SiI2", "space_group": "Fddd", "property": "effective masses", "method": {"name": "r²SCAN+rVV10 without spin–orbit coupling or phonons, as the bare bands' conductivity masses, averaged over each edge's carriers at 300 K", "program": "The DFT code and BoltzTraP2 26.3.1"}, "notes": ["A carrier's mass is the harmonic mean over directions.", "The distance to the next band is the least at one k-point, among the states within 0.1 eV of the edge.", "A density-of-states mass gives the effective density of states at 300 K, and can lie under the conductivity mass where a band isn't parabolic.", "Coordinates of k are in the reciprocal axes of the conventional cell."], "caution": "Some of these results are doubtful; see the notes after them.", "values": {"electron_mass_mₑ": 0.44, "electron_masses_by_direction_mₑ": {"along b": 0.4, "along a": 0.44, "along c": 0.48}, "electron_density_of_states_mass_mₑ": 0.95, "effective_density_of_conduction_states_at_300_K_per_cm3": 2.3e+19, "conduction_bottom_at": "zone-boundary point k = (0, 1, 0)", "distance_to_the_next_conduction_band_eV": 0.0, "hole_mass_mₑ": 6.8, "hole_masses_by_direction_mₑ": {"along c": 5.1, "along b": 6.9, "along a": 9.8}, "hole_density_of_states_mass_mₑ": 4.8, "effective_density_of_valence_states_at_300_K_per_cm3": 2.6e+20, "valence_top_at": "Γ", "distance_to_the_next_valence_band_eV": 0.0}, "structure": {"origin_choice": 2, "cell": {"a": 10.042, "b": 14.042, "c": 29.523}, "sites": [["Ba", "16e", 0.3347, 0.125, 0.125], ["Ba", "32h", 0.1099, 0.357, 0.2158], ["Si", "16g", 0.125, 0.125, 0.0408], ["I", "16g", 0.125, 0.125, 0.3789], ["I", "16g", 0.125, 0.125, 0.5479]], "relaxed_in": "r²SCAN+rVV10", "starting_structure": "a measured one from the Crystallography Open Database"}, "ground_state": {"method": "r²SCAN+rVV10", "program": "dft", "energy_above_hull_meV_per_atom": 0, "magnetic_order": "none"}, "notes_on_the_results": {"notes": ["The conduction band comes within 0.02 eV of its bottom at Γ too.", "Two bands meet at the conduction bottom, to within 5 meV.", "The gap of these bands, 0.28 eV, is well under HSE06's with spin–orbit coupling, 0.57, so their edges may be other states than the real ones, or have other shapes.", "The remaining notes are on the crystal's structure and ground state.", "The ground state's band edges weren't searched for again with spin–orbit coupling, so its gap with that may be too wide.", "In r²SCAN+rVV10, a gap as narrow as this crystal's is often half the real one, or less."], "on_the_method": {"known_error": "We have no test on bands as narrow as its holes', whose masses depend strongly on the functional, and whose real carriers often hop as small polarons."}}, "run_times": {"this_property": ["r²SCAN+rVV10 single point with band energies, 7 runs (24 atoms, 32 k-points): from 12 s (bands at 1 k-point) to 2.7 min (bands at 320 k-points) on 16 vCPUs, summing to 11 min.", "BoltzTraP2, band interpolation and Boltzmann transport (24 atoms, 12 bands, 577 irreducible k-points): 7 s on 4 vCPUs (AMD EPYC).", "Together these used 2.9 vCPU-hours."]}}